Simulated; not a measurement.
{"series": "Core levels after adsorption of water and the alcohols, ROH, on bare amorphous Al₂O₃", "what_changes": "the group R", "about": "These values are gathered from the members' own records, and the series may have further members that aren't given here. A pair of members is compared in the methods that have both. The methods disagree on it if two put it in opposite orders, each by more than any stated margin, and it's otherwise too close to tell if one is within that margin. Signs are counted likewise. A percentage is null where the mean size is within the margin. Agreement between methods doesn't show that they're right.", "quantities": [{"quantity": "O 1s binding energy from the clean face's vacuum level, in eV", "methods_and_checks": ["Plane-wave PAW DFT in VASP 6.6.1, as the difference of total energies with and without a core hole, corrected on a surface for the hole's periodic images. Each functional takes the same structure, which r²SCAN+rVV10 in our DFT code relaxed, mostly from a learned potential's proposal. Each element's binding energies are tied to one measured line, so the functionals' agreement on their size shows little, and it's their changes between members that test them. The runs have a frozen core, and on our test molecules r²SCAN's 2p shifts of Al, Si, P and S were on average 6 to 7% larger than all-electron PySCF's, by up to 0.6 eV, and some metals' were off by as large a share or more. A small shift whose initial- and final-state parts nearly cancel can be off by a larger one. A member with unlike atoms of an element gives the sort that its note names. Unless the quantity names an element, that atom can be of another element from one member to the next, as the one that binds comes first. Outside metals each face has its own zero, its vacuum level, so a change of binding energy between faces includes that of their potentials, and spectra wouldn't show it as it stands. Members can differ in their site and coverage, and their own records have the known errors."], "members": [{"member": "H2O", "note": "1s of O in H2O, bonded to 2 H, and to Al of the surface", "r²SCAN": 540.05, "HSE06": 540.03, "PBEsol": 539.89}, {"member": "MeOH", "note": "1s of O in MeOH, bonded to H and C, and to Al of the surface", "r²SCAN": 541.04, "HSE06": 541.04, "PBEsol": 540.97}, {"member": "EtOH", "note": "1s of O in EtOH, bonded to H and C, and to Al of the surface", "r²SCAN": 540.52, "HSE06": 540.54, "PBEsol": 540.48}], "agreement": {"margin": 0.1, "all methods": {"on_each_member's_sign": {"agree": 3, "disagree": 0}, "on_each_pair's_order": {"agree": 3, "disagree": 0}}, "HSE06 against r²SCAN": {"on_each_member's_sign": {"agree": 3, "disagree": 0}, "on_each_pair's_order": {"agree": 3, "disagree": 0}, "mean_difference": 0.0, "mean_absolute_difference_as_percent_of_the_mean_size": 0.0, "mean_absolute_difference_in_changes_between_members_as_percent_of_their_mean_size": 4.0}, "PBEsol against r²SCAN": {"on_each_member's_sign": {"agree": 3, "disagree": 0}, "on_each_pair's_order": {"agree": 3, "disagree": 0}, "mean_difference": -0.09, "mean_absolute_difference_as_percent_of_the_mean_size": 0.0, "mean_absolute_difference_in_changes_between_members_as_percent_of_their_mean_size": 12.1}}}, {"quantity": "shift of the named atom's line from the free molecule's, in eV", "methods_and_checks": ["Plane-wave PAW DFT in VASP 6.6.1, as the difference of total energies with and without a core hole, corrected on a surface for the hole's periodic images. Each functional takes the same structure, which r²SCAN+rVV10 in our DFT code relaxed, mostly from a learned potential's proposal. Each element's binding energies are tied to one measured line, so the functionals' agreement on their size shows little, and it's their changes between members that test them. The runs have a frozen core, and on our test molecules r²SCAN's 2p shifts of Al, Si, P and S were on average 6 to 7% larger than all-electron PySCF's, by up to 0.6 eV, and some metals' were off by as large a share or more. A small shift whose initial- and final-state parts nearly cancel can be off by a larger one. A member with unlike atoms of an element gives the sort that its note names. Unless the quantity names an element, that atom can be of another element from one member to the next, as the one that binds comes first. Outside metals each face has its own zero, its vacuum level, so a change of binding energy between faces includes that of their potentials, and spectra wouldn't show it as it stands. Members can differ in their site and coverage, and their own records have the known errors."], "members": [{"member": "H2O", "note": "1s of O in H2O, bonded to 2 H, and to Al of the surface; counted from free H2O's O bonded to 2 H", "r²SCAN": 0.15, "HSE06": 0.13, "PBEsol": -0.01}, {"member": "MeOH", "note": "1s of O in MeOH, bonded to H and C, and to Al of the surface; counted from free MeOH's O bonded to H and C", "r²SCAN": 1.94, "HSE06": 1.94, "PBEsol": 1.79}, {"member": "EtOH", "note": "1s of O in EtOH, bonded to H and C, and to Al of the surface; counted from free EtOH's O bonded to H and C", "r²SCAN": 1.75, "HSE06": 1.78, "PBEsol": 1.64}], "agreement": {"margin": 0.1, "all methods": {"on_each_member's_sign": {"agree": 2, "disagree": 0, "too_close_to_tell": 1}, "on_each_pair's_order": {"agree": 3, "disagree": 0}}, "HSE06 against r²SCAN": {"on_each_member's_sign": {"agree": 3, "disagree": 0}, "on_each_pair's_order": {"agree": 3, "disagree": 0}, "mean_difference": 0.00333, "mean_absolute_difference_as_percent_of_the_mean_size": 1.3, "mean_absolute_difference_in_changes_between_members_as_percent_of_their_mean_size": 2.8}, "PBEsol against r²SCAN": {"on_each_member's_sign": {"agree": 2, "disagree": 0, "too_close_to_tell": 1}, "on_each_pair's_order": {"agree": 3, "disagree": 0}, "mean_difference": -0.14, "mean_absolute_difference_as_percent_of_the_mean_size": 10.9, "mean_absolute_difference_in_changes_between_members_as_percent_of_their_mean_size": 2.8}}}, {"quantity": "shift from the substrate's own line, of a surface atom that the species has changed, in eV", "methods_and_checks": ["Plane-wave PAW DFT in VASP 6.6.1, as the difference of total energies with and without a core hole, corrected on a surface for the hole's periodic images. Each functional takes the same structure, which r²SCAN+rVV10 in our DFT code relaxed, mostly from a learned potential's proposal. Each element's binding energies are tied to one measured line, so the functionals' agreement on their size shows little, and it's their changes between members that test them. The runs have a frozen core, and on our test molecules r²SCAN's 2p shifts of Al, Si, P and S were on average 6 to 7% larger than all-electron PySCF's, by up to 0.6 eV, and some metals' were off by as large a share or more. A small shift whose initial- and final-state parts nearly cancel can be off by a larger one. A member with unlike atoms of an element gives the sort that its note names. Unless the quantity names an element, that atom can be of another element from one member to the next, as the one that binds comes first. Outside metals each face has its own zero, its vacuum level, so a change of binding energy between faces includes that of their potentials, and spectra wouldn't show it as it stands. Members can differ in their site and coverage, and their own records have the known errors."], "members": [{"member": "H2O", "note": "2p3/2 of surface Al bonded to 4 O, and to O of the species", "r²SCAN": 0.37, "HSE06": 0.38, "PBEsol": 0.35}, {"member": "MeOH", "note": "2p3/2 of surface Al bonded to 4 O, and to O of the species", "r²SCAN": 0.42, "HSE06": 0.42, "PBEsol": 0.41}, {"member": "EtOH", "note": "2p3/2 of surface Al bonded to 3 O, and to O of the species", "r²SCAN": -0.51, "HSE06": -0.49, "PBEsol": -0.42}], "agreement": {"margin": 0.1, "all methods": {"on_each_member's_sign": {"agree": 3, "disagree": 0}, "on_each_pair's_order": {"agree": 2, "disagree": 0, "too_close_to_tell": 1}}, "HSE06 against r²SCAN": {"on_each_member's_sign": {"agree": 3, "disagree": 0}, "on_each_pair's_order": {"agree": 2, "disagree": 0, "too_close_to_tell": 1}, "mean_difference": 0.01, "mean_absolute_difference_as_percent_of_the_mean_size": 2.3, "mean_absolute_difference_in_changes_between_members_as_percent_of_their_mean_size": 2.2}, "PBEsol against r²SCAN": {"on_each_member's_sign": {"agree": 3, "disagree": 0}, "on_each_pair's_order": {"agree": 2, "disagree": 0, "too_close_to_tell": 1}, "mean_difference": 0.02, "mean_absolute_difference_as_percent_of_the_mean_size": 9.2, "mean_absolute_difference_in_changes_between_members_as_percent_of_their_mean_size": 11.8}}}, {"quantity": "C 1s binding energy from the clean face's vacuum level, in eV", "methods_and_checks": ["Plane-wave PAW DFT in VASP 6.6.1, as the difference of total energies with and without a core hole, corrected on a surface for the hole's periodic images. Each functional takes the same structure, which r²SCAN+rVV10 in our DFT code relaxed, mostly from a learned potential's proposal. Each element's binding energies are tied to one measured line, so the functionals' agreement on their size shows little, and it's their changes between members that test them. The runs have a frozen core, and on our test molecules r²SCAN's 2p shifts of Al, Si, P and S were on average 6 to 7% larger than all-electron PySCF's, by up to 0.6 eV, and some metals' were off by as large a share or more. A small shift whose initial- and final-state parts nearly cancel can be off by a larger one. A member with unlike atoms of an element gives the sort that its note names. Unless the quantity names an element, that atom can be of another element from one member to the next, as the one that binds comes first. Outside metals each face has its own zero, its vacuum level, so a change of binding energy between faces includes that of their potentials, and spectra wouldn't show it as it stands. Members can differ in their site and coverage, and their own records have the known errors."], "members": [{"member": "MeOH", "note": "1s of C in MeOH, bonded to 3 H and O", "r²SCAN": 293.6, "HSE06": 293.68, "PBEsol": 293.42}, {"member": "EtOH", "note": "1s of C in EtOH, bonded to 2 H, O and C", "r²SCAN": 293.28, "HSE06": 293.37, "PBEsol": 293.15}], "agreement": {"margin": 0.1, "all methods": {"on_each_member's_sign": {"agree": 2, "disagree": 0}, "on_each_pair's_order": {"agree": 1, "disagree": 0}}, "HSE06 against r²SCAN": {"on_each_member's_sign": {"agree": 2, "disagree": 0}, "on_each_pair's_order": {"agree": 1, "disagree": 0}, "mean_difference": 0.085, "mean_absolute_difference_as_percent_of_the_mean_size": 0.0, "mean_absolute_difference_in_changes_between_members_as_percent_of_their_mean_size": 3.1}, "PBEsol against r²SCAN": {"on_each_member's_sign": {"agree": 2, "disagree": 0}, "on_each_pair's_order": {"agree": 1, "disagree": 0}, "mean_difference": -0.155, "mean_absolute_difference_as_percent_of_the_mean_size": 0.1, "mean_absolute_difference_in_changes_between_members_as_percent_of_their_mean_size": 15.6}}}]}